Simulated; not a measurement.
{"formula": "KInI2", "space_group": "P4/mmm", "property": "electric field gradients and quadrupole couplings", "method": {"name": "r²SCAN+rVV10", "program": "dft", "known_error": "In our tests on 74 crystals, 83 quadrupole couplings of various elements lay typically 10% from the measured ones, and within 25% four times in five, though small ones can be far off."}, "notes": ["The gradients are for atoms at rest. Vzz is the tensor's principal value of largest size. A coupling is the size of eQVzz/h, for the isotope's tabulated quadrupole moment Q (Stone, IAEA, INDC(NDS)-0833, 2021). A site's number counts its element's sites in the structure's order.", "Spin–orbit coupling is left out, which can move the gradients at and beside In and I. In our tests it moved some heavy elements' by next to nothing, and Bi's in Bi₂Se₃ by over half.", "The remaining notes are on the crystal's structure and ground state.", "The gap of a halide in r²SCAN+rVV10 is typically 25 to 35% too narrow, by our tests."], "structure": {"cell": {"a": 4.908, "c": 6.939}, "sites": [["K", "1a", 0, 0, 0], ["In", "1d", 0.5, 0.5, 0.5], ["I", "1b", 0, 0, 0.5], ["I", "1c", 0.5, 0.5, 0]], "relaxed_in": "r²SCAN+rVV10", "starting_structure": "a calculated one from the Open Quantum Materials Database"}, "values": {"sites": {"K": {"Vzz_1e21_V_per_m2": 0.036, "asymmetry": 0.0, "isotope": "39K", "quadrupole_coupling_size_MHz": 0.053, "highest_NQR_line_MHz": 0.026}, "In": {"Vzz_1e21_V_per_m2": -0.143, "asymmetry": 0.0, "isotope": "115In", "quadrupole_coupling_size_MHz": 2.66, "highest_NQR_line_MHz": 0.444}, "I1": {"Vzz_1e21_V_per_m2": -10.6, "asymmetry": 0.0, "Vzz_axis": "along c (towards a neighbouring K)", "isotope": "127I", "quadrupole_coupling_size_MHz": 177, "highest_NQR_line_MHz": 53.1}, "I2": {"Vzz_1e21_V_per_m2": 10.8, "asymmetry": 0.0, "Vzz_axis": "along c (towards a neighbouring In)", "isotope": "127I", "quadrupole_coupling_size_MHz": 180, "highest_NQR_line_MHz": 54.1}}}, "ground_state": {"method": "r²SCAN+rVV10", "program": "dft", "energy_above_hull_meV_per_atom": 30, "magnetic_order": "none"}, "notes_on_the_results": {"notes": ["By Löwdin's projections, I1's p orbital along the axis of Vzz holds 1.90 electrons, and the two across it 1.74 each on average; I2's p orbital along the axis of Vzz holds 1.75 electrons, and the two across it 1.91 each on average. These counts move charge from anions to cations, so they compare only between sites with like neighbours, and to about 0.03 electron. In our tests an imbalance of under 0.2 electron followed the gradient poorly."]}, "run_times": {"this_property": ["r²SCAN+rVV10 single point with electric field gradients (4 atoms, 216 k-points): 10 s on 4 vCPUs (Intel Xeon).", "r²SCAN+rVV10 single point (4 atoms, 216 k-points): 10 s on 4 vCPUs (Intel Xeon).", "Together these used 80 vCPU-seconds."]}}